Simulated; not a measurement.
{"formula": "CoO", "space_group": "R-3m", "property": "sound speeds, the Debye temperature, and rough estimates of the thermal conductivity", "method": {"name": "Christoffel's equation for sound, starting from the crystal as relaxed in vdW-DF3-opt2", "program": "VASP 6.6.1", "run_in": "vdW-DF3-opt2", "by_quantity": ["Debye temperature, longitudinal speed of sound, transverse speed of sound: vdW-DF3-opt2, from the elastic constants"], "in_general": "The elastic constants, from strained cells in the ground state's own method, give the speeds and the Debye temperature. Cahill's model gives the conductivity of a glass, and Slack's formula a rough one for the crystal, with no scattering calculated and the anharmonicity guessed from Poisson's ratio. In our test on 51 measured crystals, with r²SCAN's elastic constants, Slack's was typically off by a factor of 2.6, either way. The ground state's own program gives the stresses. Our own scripts fit the elastic constants to them, and apply the published formulas.", "caveats": ["The ground state's runs didn't search the filling of the open d or f shell, so a state of lower energy, perhaps with a gap, may have been missed."]}, "structure": {"cell": {"a": 2.788, "c": 7.996}, "sites": [["Co", "3a", 0, 0, 0], ["O", "3b", 0, 0, 0.5]], "relaxed_in": "vdW-DF3-opt2", "starting_structure": "a measured one from the Crystallography Open Database"}, "values": {"longitudinal_sound_speed_of_a_polycrystal_in_km/s": 6.75, "shear_sound_speed_of_a_polycrystal_in_km/s": 3.45, "Debye_mean_of_the_sound_speeds_in_km/s": 3.82, "highest_sound_speed_in_any_direction_in_km/s": 7.63, "lowest_sound_speed_in_any_direction_in_km/s": 2.96, "acoustic_impedance_of_a_polycrystal_in_MRayl": 46.8, "Debye_temperature_from_the_elastic_constants_in_K": 547, "least_lattice_thermal_conductivity_at_300_K_by_Cahill's_model_in_W/(m_K)": 1.39, "lattice_thermal_conductivity_at_300_K_by_Slack's_formula_in_W/(m_K)": null}, "notes_on_the_results": {"notes": ["Sound, from the elastic constants by VASP's vdW-DF3-opt2: in a polycrystal 6.75 km/s lengthwise and 3.45 in shear, from a bulk modulus of 206 GPa, a shear modulus of 82.6 GPa and a density of 6.94 g/cm³. Its acoustic impedance is 46.8 MRayl.", "The three waves' speeds in km/s are 6.30, 4.16 and 2.96 along a; 7.63, 3.84 and 3.84 along c. Over all directions they range from 2.96 to 7.63.", "Debye temperature: 547 K, from a mean speed of 3.82 km/s, which is over the single crystal's directions and weights the slowest waves most.", "Cahill's model gives 1.39 W/(m K) at 300 K for the conductivity that its lattice would have as a glass, which is roughly the least that it could have.", "In vdW-DF3-opt2 it is a metal, whose electrons carry and scatter heat, so Slack's estimate is left out."]}, "run_times": {"this_calculation": ["The learned potential PET-OMat, finite-difference Hessian to precondition DFT's relaxation, 5 runs (4 atoms): 1 s each on 4 vCPUs, summing to 5 s.", "VASP, vdW-DF3-opt2 relaxation in a fixed cell for the elastic constants, 5 runs (4 atoms, 26×26×26 k-mesh, spin-polarised, 1 step): 13 min to 1.7 h each on 16 vCPUs (AMD EPYC), summing to 6.2 h.", "Together these used 99 vCPU-hours."]}}